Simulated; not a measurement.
{"formula": "BeCdSn2As4", "space_group": "I-4", "property": "point defect", "of": {"defect": "Li on Be's site"}, "method": {"name": "r²SCAN+rVV10 supercell at one k-point, searched from several starting structures in PBEsol, corrected for its size, and set against HSE06's band edges", "program": "VASP 6.6.1, with our DFT code for the band edges and the permittivity, and pydefect 0.10.1 for the correction", "known_error": "Twenty-four acceptors' levels were 0.26 eV from measured ones on average, and mostly too deep; formation energies were 0.5 eV off for Schottky and Frenkel pairs, nearly all in halides, and a like calculation of neutral oxygen vacancies was 0.8 eV off."}, "notes": ["Charges from +1 to −1 were calculated, in a supercell of 48 atoms whose images lie 10.9 Å apart. There, at one mean-value k-point, away from Γ, VASP relaxed eight defect structures with PBEsol, and then, with r²SCAN+rVV10, the best at each charge that the defect held. A relaxation stops, often at its first step in the second functional, once it is predicted to gain under 4 meV more in the first or 8 meV in the second, and that gain is counted. One that runs out of steps may have up to 50 meV left. The size correction (after Kumagai and Oba) uses a static permittivity of 13.9 to 14.1 by axis, from our DFT code's perturbation theory with r²SCAN. That functional gives this crystal a direct gap of only 0.51 eV, so the permittivity is a rough one, from a coarse k-mesh that avoids the points of high symmetry.", "Only the nearest neighbours are listed, so longer bonds may be left out.", "The remaining notes are on the crystal's structure and ground state.", "With spin–orbit coupling a gap in r²SCAN+rVV10 is usually too narrow, so it needn't be nearer the real one than the gap without."], "caution": "Some of these results are doubtful; see the notes after them.", "values": {"host_band_gap_eV": 0.83, "stable_charges": [0, -1], "transition_levels": [{"charges": "0/-1", "above_valence_band_eV": 0.02, "below_conduction_band_eV": 0.81, "kind": "shallow acceptor"}], "formation_energy_with_fermi_level_at_valence_band_top_eV": {"0": 0.71, "-1": 0.74}, "formation_energy_with_fermi_level_in_mid_gap_eV": 0.32, "growth_for_these_energies": {"favours_the_defect": "most", "chemical_potentials_from_elements_at_0_K_eV": {"Li": -1.18, "Be": -0.81}, "in_equilibrium_with": ["the phases into which the crystal would decompose, in its place", "solid BeSnAs₂ from the Materials Project", "solid CdSnAs₂ from the Materials Project", "solid SnAs₃ (structure by analogy)", "solid LiCdAs from the Materials Project", "solid LiSn₂As₂ from our own calculations"]}}, "structure": {"cell": {"a": 5.817, "c": 11.733}, "sites": [["Be", "2a", 0, 0, 0], ["Cd", "2c", 0, 0.5, 0.25], ["Sn", "2b", 0, 0, 0.5], ["Sn", "2d", 0, 0.5, 0.75], ["As", "8g", 0.2238, 0.2248, 0.8854]], "relaxed_in": "r²SCAN+rVV10", "starting_structure": "a calculated one from the Open Quantum Materials Database"}, "ground_state": {"method": "r²SCAN+rVV10", "program": "our DFT code", "energy_above_hull_meV_per_atom": 22, "magnetic_order": "none"}, "notes_on_the_results": {"notes": ["Aligned by the mean electrostatic potential, HSE06's valence-band top lies 0.17 eV below r²SCAN+rVV10's, and its conduction-band bottom 0.19 eV above r²SCAN+rVV10's, whose gap is 0.48 eV with the supercell's settings. These values leave out spin–orbit coupling, which narrows the ground state's gap by 0.10 eV. Unless it is said below, a deep level stays put while those edges move, so its depth changes by that edge's shift.", "The level (0/−1) is shallow: no deeper state of its hole was found by a search that began in PBEsol, and a hydrogen-like model with a calculated band mass of 0.32 free-electron masses binds it by roughly 0.022 eV.", "At a charge of −1, it has 4 As at 2.41 to 2.44 Å, where Be had 4 As at 2.28 Å.", "These energies put the crystal 22 meV per atom above its competing phases of other formulas, which is within the functional's error, so it is taken as level with them, which narrows the chemical potentials' range or fixes them.", "With the Fermi level at the valence-band top, the formation energy is 1.29 eV at a charge of +1. By these runs that charge is never stable, and in a larger cell the defect may not keep it.", "With the Fermi level less than 0.10 eV below the conduction-band bottom its energy is below zero, so it would form until it had pushed the Fermi level back.", "The remaining notes are on the crystal's structure and ground state.", "In r²SCAN+rVV10, a gap as narrow as this crystal's is often half the real one, or less."]}, "run_times": {"this_property": ["Our DFT code, r²SCAN single point, 2 runs (8 atoms): 9 s (4×4×4 k-mesh) and 15 s (200 k-points) on 4 vCPUs (AMD EPYC).", "Our DFT code, r²SCAN single point with band energies, 2 runs (8 atoms, 128 k-points): 10 s (bands at 3 k-points) and 24 s (bands at 97 k-points) on 4 vCPUs (AMD EPYC).", "Our DFT code, HSE06 single point with band energies (8 atoms, 75 k-points, bands at 1 k-point): 44 s on 16 vCPUs (AMD EPYC).", "Our DFT code, r²SCAN single point with band energies (8 atoms, 5×5×5 k-mesh, bands at 4 k-points): 15 s on 4 vCPUs (AMD EPYC).", "Our DFT code, r²SCAN DFPT permittivity and Born charges with their ground state (8 atoms, 4×4×4 k-mesh): 3.2 min on 16 vCPUs (AMD EPYC).", "Our DFT code, r²SCAN DFPT Γ-point phonons with their ground state (8 atoms, 4×4×4 k-mesh): 11 min on 16 vCPUs (AMD EPYC).", "pydefect, finite-size charge corrections, 8 runs: 2 to 3 s each on 4 vCPUs (AMD EPYC), summing to 20 s.", "Its runs, timed or not, include those on the perfect crystal, and any on an element, but not those behind its hull of competing phases."]}}